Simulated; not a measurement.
{"formula": "Gd2SBr2", "space_group": "R-3m", "property": "magnetic ground state among collinear orders", "method": {"name": "r²SCAN+rVV10", "program": "dft", "known_error": "On compounds whose moments are Gd's in our tests, it told rightly whether a magnet has a net moment or is an antiferromagnet in 74 of 88, and gave a net moment to 14 of the 68 antiferromagnets. Its competing phases and elements may have used any of our builds. Put on one zero, their energies agreed within 0.13 meV per atom in nine of ten, but about one magnetic run in fifty ended in another state."}, "notes": ["The moments are spins alone, and a site's is that within a sphere whose radius is about 0.4 of its atom's shortest bond.", "Without a U, r²SCAN+rVV10 can turn an insulating oxide or halide with moments into a metal."], "caution": "Some of these results are doubtful; see the notes after them.", "structure": {"cell": {"a": 3.983, "c": 29.143}, "sites": [["Gd", "6c", 0, 0, 0.3838], ["S", "3a", 0, 0, 0], ["Br", "6c", 0, 0, 0.2199]], "relaxed_in": "r²SCAN+rVV10", "starting_structure": "a calculated one from the Alexandria database"}, "values": {"magnetic_order": "antiferromagnetic", "kind_of_order_is_decided_in_this_method": true, "net_moment_μB_per_formula_unit": 0.0, "site_moments_μB": {"Gd": [7.04, -7.04]}, "list_of_orders": [{"order": "the ground state's order (spins opposed in 1/3 of the Gd–Gd pairs at 3.73 Å, all at 5.46 Å, 1/3 at 6.75 Å and all at 6.78 Å)", "energy_meV_per_magnetic_atom": -43}, {"order": "spins opposed in 1/3 of the Gd–Gd pairs at 3.73 Å, all at 5.46 Å, 1/3 at 6.75 Å and none at 6.78 Å", "energy_meV_per_magnetic_atom": -42}, {"order": "spins opposed in all of the Gd–Gd pairs at 3.73 Å, all at 5.46 Å, all at 6.75 Å and none at 6.78 Å", "energy_meV_per_magnetic_atom": -19.5}, {"order": "spins opposed in all of the Gd–Gd pairs at 3.73 Å, all at 5.46 Å, all at 6.75 Å and all at 6.78 Å", "energy_meV_per_magnetic_atom": -19.4}, {"order": "parallel spins", "energy_meV_per_magnetic_atom": 0}]}, "ground_state": {"method": "r²SCAN+rVV10", "program": "dft", "energy_above_hull_meV_per_atom": 0}, "notes_on_the_results": {"notes": ["By their coarse meshes of k-points, the list's energies can be several meV off.", "Spins are opposed in 1/3 of the Gd–Gd pairs at 3.73 Å and in 2/3 at 3.98 Å. The spins form (012) layers 1.6 to 1.8 Å apart, two up and two down. The pairs that S bridges at over 140° are Gd–S–Gd at 5.46 Å (180°), all opposed.", "This is the lowest state found from 13 collinear starts. The list's distances and energies, per Gd, are from rougher runs with fewer k-points, on the structure relaxed from parallel spins. With the two compared states relaxed and with the full k-points, this state lies 44 meV per Gd below parallel spins. The list leaves out further states, from −13.6 up.", "In its magnetic order, a distortion strains the crystal by up to 0.8% and shifts atoms by up to 0.01 Å, which is averaged out in the structure that is given.", "r²SCAN+rVV10 can choose the wrong magnetic order in a metal."]}}